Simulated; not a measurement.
{"formula": "Ca4MnTa3N8", "space_group": "R-3m", "property": "magnetic ground state among collinear orders", "method": {"name": "r²SCAN", "program": "dft", "known_error": "On metals of V to Ni other than oxides and halides in our tests, it told rightly whether a magnet has a net moment or is an antiferromagnet in 82 of 96, made strong magnets' net moments 14% too large on average, and gave moments to 13 of 22 that have no magnetic order. Its competing phases and elements may have used any of our builds. Put on one zero, their energies agreed within 0.13 meV per atom in nine of ten, but about one magnetic run in fifty ended in another state."}, "notes": ["The moments are spins alone, and a site's is that within a sphere whose radius is about 0.4 of its atom's shortest bond.", "The values with spin–orbit coupling rest on a further run, with no atom moved and the spins started along c. All the others leave it out.", "The polarisation is averaged over about 0.1 eV.", "Moments that are too large can reverse the polarisation's sign, as they do in iron.", "In our tests r²SCAN made most magnetic metals' net moments too large, a few by over half. A weak moment can be several times too large, and even a large one may not be real."], "caution": "Some of these results are doubtful; see the notes after them.", "structure": {"cell": {"a": 6.384, "c": 16.479}, "sites": [["Ca", "3a", 0, 0, 0], ["Ca", "9e", 0.5, 0, 0], ["Mn", "3b", 0, 0, 0.5], ["Ta", "9d", 0.5, 0, 0.5], ["N", "6c", 0, 0, 0.2376], ["N", "18h", 0.1589, 0.8411, 0.097]], "relaxed_in": "r²SCAN", "starting_structure": "a calculated one from the Alexandria database"}, "values": {"magnetic_order": "ferromagnetic", "kind_of_order_is_decided_in_this_method": true, "net_moment_μB_per_formula_unit": 4.61, "magnetisation_T": 0.28, "site_moments_μB": {"Mn": 3.94}, "spin_polarisation_at_fermi_level_percent": 41, "with_spin_orbit": {"sizes_of_spin_moments_μB": {"Mn": 3.93}, "net_spin_moment_μB_per_formula_unit": 4.54}, "without_it_on_the_same_k_points": {"sizes_of_spin_moments_μB": {"Mn": 3.93}, "net_spin_moment_μB_per_formula_unit": 4.54}, "list_of_orders": [{"order": "parallel spins", "energy_meV_per_magnetic_atom": 0}, {"order": "spins opposed in 2/3 of the Mn–Mn pairs at 6.38 Å and 2/3 at 6.62 Å", "energy_meV_per_magnetic_atom": 2.8}, {"order": "spins opposed in none of the Mn–Mn pairs at 6.38 Å and all at 6.62 Å", "energy_meV_per_magnetic_atom": 8.0}, {"order": "spins opposed in 2/3 of the Mn–Mn pairs at 6.38 Å and 1/3 at 6.62 Å", "energy_meV_per_magnetic_atom": 9.6}]}, "ground_state": {"method": "r²SCAN", "program": "dft", "energy_above_hull_meV_per_atom": 40}, "notes_on_the_results": {"notes": ["By their coarse meshes of k-points, the list's energies can be several meV off.", "This is the lowest state found from ten collinear starts. The list's distances and energies, per Mn, are from rougher runs with fewer k-points, on one structure close to the final one. With the two compared states relaxed and with the full k-points, the best other state lies 5.6 meV per Mn higher.", "Without a U, r²SCAN may turn an insulating nitride with moments into a metal: in our tests HSE06 opened a gap of over 0.3 eV in 12 of 40 such metals."]}}